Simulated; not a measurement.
{"formula": "SrCaMg", "space_group": "I4mm", "property": "orbital make-up of the electronic states", "method": {"name": "r²SCAN, with Löwdin's projections of the states", "program": "our DFT code", "known_error": "In our tests on 61 crystals, our DFT code and VASP agreed within 0.05 eV on a centre and 1 point on a share nine times in ten, but another choice of orbitals often changes a share by 10 to 60% of itself, and typically moves a centre by 0.1 eV, or by 0.3 for an early metal's d and 0.7 for a metal's p."}, "notes": ["Our DFT code projects the states on free atoms' orbitals, made orthogonal by Löwdin's method, and our own script averages over energy, so counts and shares are approximate.", "Densities of states are of both spins, and are converged to about 5%, except beside narrow peaks and in dips. Those at the Fermi level are averaged over about 0.1 eV, so beside a steep edge they take in its tail.", "The rest of the states lies in shells that aren't named, such as most elements' outer s, or in no orbital, as between the atoms. Most metals' empty p shells aren't projected on, so their neighbours' counts and shares take in part of that weight.", "The empty d shells of Sr and Ca are projected on for the shares, and not for the counts.", "The d shells of Sr and Ca are wide enough to take in part of the neighbours' states, so their weight at the Fermi level can be too high."], "structure": {"cell": {"a": 4.107, "c": 13.99}, "sites": [["Sr", "2a", 0, 0, 0], ["Ca", "2a", 0, 0, 0.2884], ["Mg", "2a", 0, 0, 0.6566]], "relaxed_in": "r²SCAN", "starting_structure": "a calculated one from the Alexandria database"}, "values": {"states_at_the_fermi_level_per_eV_per_atom": 1.18, "mean_states_per_eV_per_atom_in_ranges_from_the_fermi_level": {"−1.5 to 0 eV": 0.69, "−0.3 to 0 eV": 0.93, "0 to 0.3 eV": 0.98, "0 to 1.5 eV": 1.01}, "shares_at_the_fermi_level_percent": {"Sr 4d": 39, "Ca 3d": 28, "the rest": 33}, "states_at_the_fermi_level_per_eV_per_atom_of_its_element": {"Sr 4d": 1.38, "Ca 3d": 0.98}}, "ground_state": {"method": "r²SCAN", "program": "our DFT code", "energy_above_hull_meV_per_atom": 41, "magnetic_order": "none"}, "notes_on_the_results": {"notes": ["This analysis names no shell of its elements.", "Within 1.5 eV of the Fermi level the density of states, per eV and atom and averaged over about 0.1 eV, is highest (1.49) at +1.00 eV. Within 1.5 eV of the Fermi level it is lowest (0.46) at −1.30 eV."]}, "run_times": {"this_property": ["Our DFT code, r²SCAN single point with density of states (3 atoms, 9×9×9 k-mesh, 17×17×17 k-mesh for the density of states): 44 s on 4 vCPUs (AMD EPYC)."]}}